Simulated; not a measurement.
{"formula": "Bi4V2O11", "space_group": "Cm", "property": "Seebeck coefficient against doping and temperature", "of": {"carriers": "electrons"}, "method": {"name": "Boltzmann equation at a constant relaxation time, on r²SCAN's bands with spin–orbit coupling", "program": "The DFT code and BoltzTraP2 26.3.1"}, "notes": ["BoltzTraP2 interpolated the bands from 153 k-points that symmetry leaves distinct, and misses further points near the edges by about 2 meV.", "Each mass is that of one parabolic band with as many electrons and the same conductivity or Seebeck coefficient.", "The values without an axis are for grains of all orientations side by side. In so low a symmetry the axes are the conductivity's principal ones, which are found anew at each doping and temperature.", "While one sign of carrier conducts, the coefficient depends on how the relaxation time changes with energy, and not on its length. The second set of values has scattering in proportion to the density of states, which in doped crystals missed measurements by more, nearly always falling short, and sometimes had the wrong sign.", "Doping only moves the Fermi level in the static crystal's bands, which is crude at 10²¹ per cm³. Phonon drag and polarons are left out, and whether the crystal can be so doped or so heated isn't calculated.", "The remaining notes are on the crystal's structure and ground state.", "With spin–orbit coupling a gap in r²SCAN is usually too narrow, so it needn't be nearer the real one than the gap without."], "caution": "Some of these results are doubtful; see the notes after them.", "structure": {"cell": {"a": 5.68, "b": 15.153, "c": 5.63, "beta": 92.21}, "sites": [["Bi", "4b", 0, 0.1612, 0], ["Bi", "4b", 0.0706, 0.3238, 0.4774], ["V", "2a", 0.0725, 0, 0.5125], ["V", "2a", 0.502, 0, 0.9422], ["O", "2a", 0.2795, 0, 0.119], ["O", "2a", 0.3731, 0, 0.6435], ["O", "2a", 0.9185, 0, 0.7546], ["O", "4b", 0.132, 0.3988, -0.0022], ["O", "4b", 0.3007, 0.2471, 0.2246], ["O", "4b", 0.3202, 0.2501, 0.7071], ["O", "4b", 0.4914, 0.4023, 0.3817]], "relaxed_in": "r²SCAN", "starting_structure": "a calculated one from the Alexandria database"}, "values": {"net_doping_per_cm3": [1e+18, 1e+19, 1e+20, 1e+21], "seebeck_coefficient_microvolt_per_K": {"300 K": [-496, -301, -132, -54], "600 K": [-627, -430, -244, -114], "900 K": [-720, -522, -329, -164]}, "seebeck_coefficient_with_scattering_by_density_of_states_microvolt_per_K": {"300 K": [-427, -233, -63, 40], "600 K": [-535, -338, -148, 6], "900 K": [-616, -418, -223, -46]}, "seebeck_coefficient_by_axis_microvolt_per_K": {"best conducting": {"300 K": [-502, -307, -138, -68], "600 K": [-632, -435, -250, -126], "900 K": [-729, -531, -338, -170]}, "second": {"300 K": [-506, -312, -145, -39], "600 K": [-641, -443, -255, -109], "900 K": [-726, -528, -334, -167]}, "third": {"300 K": [-474, -277, -98, -47], "600 K": [-587, -390, -204, -86], "900 K": [-680, -483, -290, -131]}}, "conductivity_over_relaxation_time_1e18_per_ohm_m_s": {"300 K": [0.023, 0.23, 1.9, 8.8], "600 K": [0.013, 0.13, 1.2, 7.0], "900 K": [0.0075, 0.075, 0.71, 5.2]}, "conductivity_over_relaxation_time_by_axis_1e18_per_ohm_m_s": {"best conducting": {"300 K": [0.029, 0.28, 2.5, 13], "600 K": [0.017, 0.17, 1.6, 10], "900 K": [0.01, 0.1, 0.97, 7.4]}, "second": {"300 K": [0.023, 0.23, 2.1, 10], "600 K": [0.015, 0.15, 1.4, 8.1], "900 K": [0.0088, 0.088, 0.84, 6.1]}, "third": {"300 K": [0.017, 0.17, 1.2, 3.3], "600 K": [0.0077, 0.076, 0.64, 2.7], "900 K": [0.0036, 0.036, 0.33, 2.0]}}, "fermi_level_above_the_conduction_band_bottom_eV": {"300 K": [-0.09, -0.02, 0.06, 0.19], "600 K": [-0.25, -0.13, 0.0, 0.15], "900 K": [-0.47, -0.29, -0.11, 0.09]}, "conductivity_mass_in_electron_masses": {"300 K": [1.2, 1.2, 1.5, 3.2], "600 K": [2.1, 2.1, 2.4, 4.0], "900 K": [3.8, 3.8, 3.9, 5.4]}, "seebeck_mass_in_electron_masses": {"300 K": [1.0, 1.0, 1.1, 1.8], "600 K": [1.4, 1.4, 1.5, 2.1], "900 K": [1.9, 1.9, 2.0, 2.3]}, "highest_power_factor_over_relaxation_time_1e10_W_per_m_K2_s": {"300 K": 3.4, "600 K": 9.2, "900 K": 14}, "doping_at_that_power_factor_per_cm3": {"300 K": 9e+19, "600 K": 6e+20, "900 K": 1e+21}, "seebeck_coefficient_at_that_power_factor_microvolt_per_K": {"300 K": -141, "600 K": -135, "900 K": -164}, "gap_of_these_bands_eV": 2.65}, "ground_state": {"method": "r²SCAN", "program": "dft", "energy_above_hull_meV_per_atom": 17, "magnetic_order": "none"}, "notes_on_the_results": {"notes": ["The bands have a gap of 2.65 eV, against a gap of 2.83 eV without spin–orbit coupling.", "Within 0.3 eV of their bottom, the conduction bands have minima at a point near k = (0, 0.58, 0) (2 valleys, with one spin) and at the zone-boundary point k = (0, 1, 0) (one valley, 0.19 eV higher). Here k is in the reciprocal axes of the conventional cell. Valleys with a barrier of under 15 meV between them count as one. Where the coupling parts the spins, a valley that is named for a point may lie beside it.", "The highest power factor is sought among the dopings of 10¹⁷ to 10²¹ per cm³ that give the coefficient the carriers' own sign, and leave the Fermi level within 0.5 eV of the gap. At 900 K it is still rising at one of those limits.", "The remaining notes are on the crystal's structure and ground state.", "The crystal's relaxation moved far from the starting structure.", "Such an estimate is often off by about 10 meV per atom. The estimate rests on a structure that a learned potential relaxed, and DFT didn't.", "Another structure of this formula, one from the Materials Project in space group P2_1/c, lies 11 meV per atom below the crystal.", "Without spin–orbit coupling, a wide gap in r²SCAN of an oxide of Bi is typically within about 10% of the measured edge of absorption."], "on_the_method": {"known_error": "In our only tests with gaps over 1 eV in r²SCAN, on three oxides and TiCoSb, whose gaps reach 2.2 eV, it fell short of all 14 measured coefficients, typically by a third."}}, "run_times": {"this_property": ["r²SCAN+SOC single point with band energies, 2 runs (17 atoms, 36 k-points): 56 s (bands at 64 k-points) and 82 s (bands at 125 k-points) on 16 vCPUs (AMD EPYC).", "BoltzTraP2, band interpolation and Boltzmann transport (17 atoms, 30 bands, 153 irreducible k-points): 7 s on 4 vCPUs (AMD EPYC).", "BoltzTraP2, band interpolation and search for valleys (17 atoms, 30 bands, 153 irreducible k-points): 2 s on 4 vCPUs (AMD EPYC).", "Together these used 37 vCPU-minutes."]}}